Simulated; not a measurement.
{"series": "N (between the sites) paired with another guest in fcc-Co", "what_changes": "the other guest", "about": "These values are gathered from the members' own records, and the series may have further members that aren't given here. A pair of members is compared in the methods that have both. The methods disagree on it if two put it in opposite orders, each by more than any stated margin, and it's otherwise too close to tell if one is within that margin. Signs are counted likewise. A percentage is null where the mean size is within the margin. Agreement between methods doesn't show that they're right.", "quantities": [{"quantity": "the greatest binding energy among the forms calculated, positive where the two attract, in eV", "methods_and_checks": ["Plane-wave PAW DFT in VASP 6.6.1, at 0 K and with no zero-point energy, in one periodic supercell of the ideal crystal. The learned potential PET-MAD proposed starts, and r²SCAN relaxed them. PBEsol and RPBE are single points on those structures, scaled to each one's own volume, and might themselves prefer others. All three share r²SCAN's corrections for a denser k-mesh and for elastic images. Against five measured pairs of substitutional metals in Cu and Ag, r²SCAN's mean error is 0.03 eV (29%), and it missed our mark on their differences, so close members may be out of order. It binds six measured pairs with interstitial guests in Nb and Ta 8 to 80% too weakly, which met our mark for two interstitials, and missed it for an interstitial with a substitutional guest. Compounds haven't been checked. In three tests in Al and Cu, a larger cell moved r²SCAN's values by 0.001 to 0.08 eV (2 to 60%). r²SCAN overstates cobalt's moment, which may shift these energies. In this host it often binds close pairs with C or N far more strongly than the other two methods, by enough to change the sign."], "members": [{"member": "C (between the sites)", "note": "r²SCAN's are 3.70 Å apart. Its own record lists doubts.", "r²SCAN": 0.205, "PBEsol": -0.036, "RPBE": -0.004}, {"member": "Mn (in place of Co)", "note": "r²SCAN's are 1.91 Å apart. Its own record lists doubts.", "r²SCAN": 0.325, "PBEsol": 0.294, "RPBE": 0.24}, {"member": "N (between the sites)", "note": "r²SCAN's are 3.66 Å apart. Its own record lists doubts.", "r²SCAN": 0.207, "PBEsol": -0.048, "RPBE": -0.005}, {"member": "O (between the sites)", "note": "r²SCAN's are 2.54 Å apart. Its own record lists doubts.", "r²SCAN": 0.165, "PBEsol": -0.048, "RPBE": -0.02}, {"member": "Ti (in place of Co)", "note": "r²SCAN's are 1.93 Å apart. Its own record lists doubts.", "r²SCAN": 0.823, "PBEsol": 0.113, "RPBE": 0.372}], "agreement": {"margin": 0.02, "all methods": {"on_each_member's_sign": {"agree": 2, "disagree": 3}, "on_each_pair's_order": {"agree": 6, "disagree": 1, "too_close_to_tell": 3}}, "PBEsol against r²SCAN": {"on_each_member's_sign": {"agree": 2, "disagree": 3}, "on_each_pair's_order": {"agree": 6, "disagree": 1, "too_close_to_tell": 3}, "mean_difference": -0.29, "mean_absolute_difference_as_percent_of_the_mean_size": 84.1, "mean_absolute_difference_in_changes_between_members_as_percent_of_their_mean_size": 97.5}, "RPBE against r²SCAN": {"on_each_member's_sign": {"agree": 2, "disagree": 0, "too_close_to_tell": 3}, "on_each_pair's_order": {"agree": 7, "disagree": 0, "too_close_to_tell": 3}, "mean_difference": -0.228, "mean_absolute_difference_as_percent_of_the_mean_size": 66.2, "mean_absolute_difference_in_changes_between_members_as_percent_of_their_mean_size": 52.9}}}, {"quantity": "the binding energy of the closest form calculated (r²SCAN's lowest of any within 0.15 Å of the least distance), positive where the two attract, in eV", "methods_and_checks": ["Plane-wave PAW DFT in VASP 6.6.1, at 0 K and with no zero-point energy, in one periodic supercell of the ideal crystal. The learned potential PET-MAD proposed starts, and r²SCAN relaxed them. PBEsol and RPBE are single points on those structures, scaled to each one's own volume, and might themselves prefer others. All three share r²SCAN's corrections for a denser k-mesh and for elastic images. Against five measured pairs of substitutional metals in Cu and Ag, r²SCAN's mean error is 0.03 eV (29%), and it missed our mark on their differences, so close members may be out of order. It binds six measured pairs with interstitial guests in Nb and Ta 8 to 80% too weakly, which met our mark for two interstitials, and missed it for an interstitial with a substitutional guest. Compounds haven't been checked. In three tests in Al and Cu, a larger cell moved r²SCAN's values by 0.001 to 0.08 eV (2 to 60%). r²SCAN overstates cobalt's moment, which may shift these energies. In this host it often binds close pairs with C or N far more strongly than the other two methods, by enough to change the sign."], "members": [{"member": "C (between the sites)", "note": "r²SCAN's are 2.65 Å apart. Its own record lists doubts.", "r²SCAN": 0.044, "PBEsol": -0.191, "RPBE": -0.128}, {"member": "Mn (in place of Co)", "note": "r²SCAN's are 1.91 Å apart. Its own record lists doubts.", "r²SCAN": 0.325, "PBEsol": 0.294, "RPBE": 0.24}, {"member": "N (between the sites)", "note": "r²SCAN's are 2.61 Å apart. Its own record lists doubts.", "r²SCAN": -0.012, "PBEsol": -0.275, "RPBE": -0.194}, {"member": "O (between the sites)", "note": "r²SCAN's are 2.54 Å apart. Its own record lists doubts.", "r²SCAN": 0.165, "PBEsol": -0.183, "RPBE": -0.084}, {"member": "Ti (in place of Co)", "note": "r²SCAN's are 1.93 Å apart. Its own record lists doubts.", "r²SCAN": 0.823, "PBEsol": 0.113, "RPBE": 0.372}], "agreement": {"margin": 0.02, "all methods": {"on_each_member's_sign": {"agree": 2, "disagree": 2, "too_close_to_tell": 1}, "on_each_pair's_order": {"agree": 8, "disagree": 1, "too_close_to_tell": 1}}, "PBEsol against r²SCAN": {"on_each_member's_sign": {"agree": 2, "disagree": 2, "too_close_to_tell": 1}, "on_each_pair's_order": {"agree": 8, "disagree": 1, "too_close_to_tell": 1}, "mean_difference": -0.317, "mean_absolute_difference_as_percent_of_the_mean_size": 115.9, "mean_absolute_difference_in_changes_between_members_as_percent_of_their_mean_size": 75.4}, "RPBE against r²SCAN": {"on_each_member's_sign": {"agree": 2, "disagree": 2, "too_close_to_tell": 1}, "on_each_pair's_order": {"agree": 10, "disagree": 0}, "mean_difference": -0.228, "mean_absolute_difference_as_percent_of_the_mean_size": 83.2, "mean_absolute_difference_in_changes_between_members_as_percent_of_their_mean_size": 41.5}}}]}